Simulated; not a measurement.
{"formula": "YScFe4", "space_group": "F-43m", "property": "magnetic ground state among collinear orders", "method": {"name": "r²SCAN", "program": "dft", "known_error": "On metals of V to Ni other than oxides and halides in our tests, it told rightly whether a magnet has a net moment or is an antiferromagnet in 82 of 96, made strong magnets' net moments 14% too large on average, and gave moments to 13 of 22 that have no magnetic order. Its competing phases and elements may have used any of our builds. Put on one zero, their energies agreed within 0.13 meV per atom in nine of ten, but about one magnetic run in fifty ended in another state."}, "notes": ["The moments are spins alone, and a site's is that within a sphere whose radius is about 0.4 of its atom's shortest bond.", "Moments that are too large can reverse the polarisation's sign, as they do in iron.", "r²SCAN puts the magnetic metals Cr, Fe and Co too low in energy beside many of their compounds, so one that has been made can seem unstable, most of all where that element is among its competing phases.", "In our tests r²SCAN made most magnetic metals' net moments too large, a few by over half. A weak moment can be several times too large, and even a large one may not be real."], "caution": "Some of these results are doubtful; see the notes after them.", "structure": {"cell": {"a": 7.21}, "sites": [["Y", "4a", 0, 0, 0], ["Sc", "4c", 0.25, 0.25, 0.25], ["Fe", "16e", 0.6248, 0.6248, 0.6248]], "relaxed_in": "r²SCAN", "starting_structure": "a calculated one from the Materials Project"}, "values": {"magnetic_order": "ferrimagnetic", "kind_of_order_is_decided_in_this_method": true, "net_moment_μB_per_formula_unit": 7.14, "magnetisation_T": 0.89, "site_moments_μB": {"Y": -0.52, "Sc": -0.8, "Fe": 2.54}, "spin_polarisation_at_fermi_level_percent": -63, "list_of_orders": [{"order": "parallel spins on Fe with Y and Sc opposed", "energy_meV_per_magnetic_atom": 0}, {"order": "spins opposed in 1/4 of the Fe–Fe pairs at 2.55 Å and half at 4.42 Å", "energy_meV_per_magnetic_atom": 135}, {"order": "spins opposed in 1/3 of the Fe–Fe pairs at 2.55 Å and 2/3 at 4.42 Å", "energy_meV_per_magnetic_atom": 176}, {"order": "spins opposed in 2/3 of the Fe–Fe pairs at 2.55 Å and 1/3 at 4.42 Å", "energy_meV_per_magnetic_atom": 327}]}, "ground_state": {"method": "r²SCAN", "program": "dft", "energy_above_hull_meV_per_atom": 44}, "notes_on_the_results": {"notes": ["By their coarse meshes of k-points, the list's energies can be several meV off.", "The polarisation is averaged over about 0.1 eV, and is negative since it favours the minority spin.", "This is the lowest state found from nine collinear starts. The list's distances and energies, per Fe, are from rougher runs with fewer k-points, on the structure relaxed from parallel spins. With the two compared states relaxed and with the full k-points, the best other state whose large spins aren't parallel lies 111 meV per Fe higher. The list leaves out further states, from +146 up."]}}